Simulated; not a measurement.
{"material": "AlN with Ca on 12.5% of the cation sites and Sn on 12.5% of the cation sites, stress-free", "series": ["AlN with 6 Ca on cation sites and 6 X on cation sites, in a cell of 48 formula units, stress-free: the element X changes", "AlN with 6 X on cation sites and 6 Sn on cation sites, in a cell of 48 formula units, stress-free: the element X changes", "AlN with n Ca on cation sites and n Sn on cation sites, in a cell of 48 formula units, stress-free: the number n changes"], "method": "Plane-wave PAW DFT in our DFT code, with static nuclei, in a neutral periodic cell of 48 formula units, Al36Ca6Sn6N48. Structures were searched with the learned potential PET-MAD, which also proposed the steps, and relaxed on r²SCAN+rVV10's forces at the k-point (¼, ¼, ¼). Values in r²SCAN, PBEsol and LDA are each relaxed again in that functional, on its own lattice, and HSE06's are single points on the r²SCAN+rVV10 structures. Energies, gaps and charges are taken on four k-points that include Γ, after a search for lower electronic states, which also tries spin in the main method, and in the others if the gap is narrow. A gap is between the last filled and the first empty level there, a defect's included. The smooth cutoff is centred at 570 eV, or 510 eV in HSE06. The cell's size and c/a are free, and it keeps its hexagonal shape. The cations are in one fixed quasi-random arrangement. Coordinations are Hoppe's effective ones, with their weighted bond lengths. The dopants' and vacancies' sites aren't searched again in the reversed state, so it can differ in energy. Uniform reversal is a climbing elastic band on which the columns of atoms along c are held in step. The atoms are otherwise free. A barrier is its top over the starting state. That top wasn't tested for a second unstable direction, so a lower way may lie beside it. The polarisation is half the charge that a reversal moves along c, by Berry phases. Those phases, and the images' and the reversed state's energies, are at (¼, ¼, ¼). The steepest slope is the field along c at which the band's own path would run downhill throughout. Nothing is relaxed in a field, so it only estimates the intrinsic coercive field. Real films switch by nuclei and moving walls, at lower fields. The free path holds no atoms, and its barrier depends on the cell's size. It was searched with PET-MAD, on which its way between the saddles rests. The other methods have only the saddle that is highest in the main one.", "known_errors": ["The checks against measurements give mean differences, for r²SCAN+rVV10 unless another method is named. Our marks were set beforehand. A value's is in brackets, and changes between compositions or stresses have to be within 50% of their size, with 80% going the right way.", "The polarisation, against the remanent one of AlScN, AlBN, AlYN, AlGdN, GaScN and ZnMgO films: 7% off on 15 values (mark 10%); the changes are 37% off; 6 of 6 go the right way. This met our marks.", "The steepest slope of a uniform reversal's energy against its polarisation, in stress-free cells, against alloy films' coercive fields: 4.0 times as large on 9 values (mark 50%). This missed our marks. In clamped AlScN it's 6 times. Films switch by nuclei and moving walls.", "That slope's relative changes, against those of coercive fields: the changes are 39% off; 12 of 14 go the right way. This met our marks.", "Barriers have no measured values. Other dopants weren't checked, nor the effects of vacancies.", "VASP's r²SCAN+rVV10 differs by 1% on 6 barriers (of 228 meV per formula unit on average).", "In undoped crystals, on 24 barriers (of 409 meV per formula unit on average), the differences from the RPA are 3% for r²SCAN+rVV10, 4% for r²SCAN, 8% for PBEsol, 4% for LDA and 2% for HSE06.", "The free path is searched twice, the second time harder, and the lower sound one is kept. ", "Our DFT code warns that the Berry phases' mesh is coarse, but 2×2×4 k-points changed 7 polarisations by 0.2% at most.", "Another quasi-random arrangement of the dopants changed 12 uniform barriers by 4% on average, and 19 meV per formula unit at most."], "starting_state": {"r²SCAN+rVV10": {"a_A": 3.237, "c_A": 5.146, "c_over_a": 1.59, "mean_u": 0.384, "least_and_most_buckling_of_a_column_A": [0.25, 0.76], "volume_per_cation_site_A3": 23.35, "by_element": {"Al": {"coordination": 3.9, "bond_A": 1.903, "bader_charge_e": 2.49}, "Sn": {"coordination": 4.0, "bond_A": 2.061, "bader_charge_e": 2.0}, "Ca": {"coordination": 4.0, "bond_A": 2.257, "bader_charge_e": 1.43}, "N": {"coordination": 3.6, "bond_A": 1.929, "bader_charge_e": -2.3}}}, "gap_eV": {"r²SCAN+rVV10": 1.51, "HSE06": 2.32}}, "uniform_reversal": {"by the layered hexagonal structure": {"motion": "Each buckled layer flattens, and buckles the other way.", "barrier_meV_per_formula_unit": {"r²SCAN+rVV10": 240.6, "r²SCAN": 251.2, "PBEsol": 204.4, "LDA": 201.8, "HSE06": 242.5}, "polarisation_uC_per_cm2": {"r²SCAN+rVV10": 122.7, "r²SCAN": 122.5, "PBEsol": 122.0, "LDA": 123.8}, "steepest_slope_as_a_field_there_and_back_MV_per_cm": {"r²SCAN+rVV10": [28.8, 26.2], "r²SCAN": [30.0, 27.3], "PBEsol": [24.9, 22.5], "LDA": [25.0, 22.8]}, "reversed_state's_energy_meV_per_formula_unit": {"r²SCAN+rVV10": -10.2, "r²SCAN": -9.6, "PBEsol": -9.2, "LDA": -10.1}, "r²SCAN+rVV10": {"anions'_mean_travel_against_the_cations_A": 1.192, "effective_charge_of_an_anion_over_that_travel_e": -3.0, "images": {"charge_switched_uC_per_cm2": [0.0, 6.8, 16.9, 31.2, 51.6, 79.7, 112.1, 156.1, 189.0, 212.2, 227.9, 238.2, 245.4], "energy_meV_per_formula_unit": [0.0, 14.8, 55.2, 113.3, 176.1, 225.0, 240.8, 218.7, 164.9, 99.2, 41.4, 3.8, -10.2], "largest_force_left_eV_per_A": 0.06}}, "top": {"r²SCAN+rVV10": {"a_A": 3.415, "c_A": 4.38, "c_over_a": 1.283, "mean_u": 0.4905, "least_and_most_buckling_of_a_column_A": [0.01, 0.06], "volume_per_cation_site_A3": 22.12, "by_element": {"Al": {"coordination": 4.2, "bond_A": 1.956, "bader_charge_e": 2.51}, "Sn": {"coordination": 4.7, "bond_A": 2.097, "bader_charge_e": 2.12}, "Ca": {"coordination": 4.8, "bond_A": 2.252, "bader_charge_e": 1.4}, "N": {"coordination": 4.1, "bond_A": 1.988, "bader_charge_e": -2.32}}}, "gap_eV": {"r²SCAN+rVV10": 1.62, "HSE06": 2.46}}}}, "lowest_free_path_found": {"search": "PET-MAD relaxed 10 paths, towards 1 reversed state. The one that was kept, by its r²SCAN+rVV10 top, began as the route by the layered hexagonal structure, taken by single columns. It has 19 high summits in PET-MAD, of which r²SCAN+rVV10 refined 1.", "barrier_meV_per_formula_unit": {"r²SCAN+rVV10": 70.0, "r²SCAN": 67.2, "PBEsol": 67.6, "LDA": 70.3, "HSE06": 66.7}, "r²SCAN+rVV10": {"barrier_eV_per_cell": 3.36, "barrier_over_the_lowest_uniform_one": 0.29, "columns_at_the_top": {"under a fifth of the way": 15, "on their way": 2, "over four fifths of the way": 7}}, "top": {"r²SCAN+rVV10": {"a_A": 3.248, "c_A": 5.186, "c_over_a": 1.596, "mean_u": 0.459, "least_and_most_buckling_of_a_column_A": [-0.71, 0.78], "volume_per_cation_site_A3": 23.7, "by_element": {"Al": {"coordination": 3.9, "bond_A": 1.899, "bader_charge_e": 2.49}, "Sn": {"coordination": 4.0, "bond_A": 2.062, "bader_charge_e": 2.02}, "Ca": {"coordination": 3.9, "bond_A": 2.268, "bader_charge_e": 1.43}, "N": {"coordination": 3.5, "bond_A": 1.925, "bader_charge_e": -2.3}}}, "gap_eV": {"r²SCAN+rVV10": 1.71, "HSE06": 2.52}}}, "changes": {"from": "AlN, stress-free", "the barrier to uniform reversal by the layered hexagonal structure, in meV per formula unit": {"r²SCAN+rVV10": 14.4, "r²SCAN": 16.4, "PBEsol": 9.9, "LDA": 7.7, "HSE06": 18.9, "methods_agree_on_the_sign": "yes"}, "the barrier on the lowest free path found, in meV per formula unit": {"r²SCAN+rVV10": -25.0, "r²SCAN": -24.2, "PBEsol": -24.9, "LDA": -25.7, "HSE06": -25.3, "methods_agree_on_the_sign": "yes"}, "the polarisation that reverses by the layered hexagonal structure, in μC/cm²": {"r²SCAN+rVV10": -12.3, "r²SCAN": -12.2, "PBEsol": -11.8, "LDA": -12.2, "methods_agree_on_the_sign": "yes"}}, "r²SCAN+rVV10_structure_at_the_top_by_the_layered_hexagonal_structure": {"cell_A": [[10.245, 0.0, 0.0], [0.0, 11.83, 0.0], [0.0, 0.0, 8.761]], "fractional_positions": {"Al": "0.9964 0.0018 0.9749; 0.1518 0.2551 0.9778; 0.9972 0.1638 0.2270; 0.1572 0.4133 0.2147; 0.9963 0.0010 0.4716; 0.1554 0.2545 0.4696; 0.9941 0.1661 0.7192; 0.1472 0.4130 0.7325; 0.9967 0.5013 0.9651; 0.9961 0.6664 0.2348; 0.1629 0.9251 0.2331; 0.9954 0.5013 0.4819; 0.1505 0.7552 0.4802; 0.9880 0.6639 0.7122; 0.1583 0.9175 0.7146; 0.3265 0.1750 0.2283; 0.5030 0.4146 0.2246; 0.5030 0.2505 0.4741; 0.3250 0.4941 0.9677; 0.5126 0.7436 0.9576; 0.5059 0.9169 0.2220; 0.5168 0.7510 0.4906; 0.5100 0.9090 0.7281; 0.8379 0.2493 0.9625; 0.6695 0.1637 0.2368; 0.6746 0.9940 0.4730; 0.8345 0.2449 0.4824; 0.6738 0.1611 0.7096; 0.8398 0.4127 0.7229; 0.6751 0.5017 0.9564; 0.8390 0.7527 0.9635; 0.8394 0.9207 0.2271; 0.6765 0.5012 0.4901; 0.8374 0.7560 0.4821; 0.6844 0.6683 0.7239; 0.8404 0.9185 0.7194", "Sn": "0.1516 0.7527 0.9653; 0.5026 0.2564 0.9680; 0.3315 0.6661 0.2229; 0.3248 0.4917 0.4842; 0.8375 0.4099 0.2223; 0.6759 0.6679 0.2219", "Ca": "0.3367 0.0009 0.9722; 0.3421 0.0012 0.4753; 0.3203 0.1617 0.7222; 0.5043 0.4202 0.7217; 0.3293 0.6797 0.7218; 0.6764 0.0009 0.9729", "N": "0.9974 0.0049 0.2225; 0.1485 0.2540 0.2171; 0.9967 0.1655 0.4683; 0.1463 0.4157 0.4601; 0.0002 0.0058 0.7141; 0.1352 0.2609 0.7206; 0.9939 0.1651 0.9686; 0.1555 0.4207 0.9773; 0.0030 0.5072 0.2182; 0.1528 0.7515 0.2218; 0.9943 0.6623 0.4704; 0.1435 0.9092 0.4601; 0.9944 0.5017 0.7184; 0.1316 0.7586 0.7130; 0.9848 0.6572 0.9663; 0.1461 0.9190 0.9761; 0.3338 0.0011 0.2227; 0.5098 0.2519 0.2243; 0.3274 0.2008 0.4479; 0.5141 0.4212 0.4533; 0.3338 0.9569 0.7187; 0.5184 0.2369 0.7080; 0.3194 0.1947 0.9925; 0.5018 0.4349 0.9841; 0.3279 0.4863 0.2174; 0.5047 0.7506 0.2188; 0.3303 0.6747 0.4621; 0.5282 0.9017 0.4616; 0.3024 0.4884 0.7255; 0.5312 0.7478 0.7184; 0.3361 0.6593 0.9793; 0.5091 0.8925 0.9756; 0.6752 0.0012 0.2359; 0.8345 0.2399 0.2227; 0.6706 0.1669 0.4672; 0.8351 0.4146 0.4735; 0.6756 0.9987 0.7020; 0.8337 0.2503 0.7124; 0.6784 0.1854 0.9676; 0.8388 0.4140 0.9641; 0.6662 0.4955 0.2123; 0.8460 0.7569 0.2230; 0.6777 0.6621 0.4707; 0.8399 0.9149 0.4710; 0.6957 0.5103 0.7227; 0.8364 0.7529 0.7129; 0.6792 0.6637 0.9675; 0.8572 0.9043 0.9648"}}, "run_times": ["one route's r²SCAN+rVV10 relaxations and elastic bands in our DFT code, with starts and steps from PET-MAD (96 atoms): 613 s on 8 vCPUs (AMD EPYC 9755).", "a search for paths with PET-MAD, and its r²SCAN+rVV10 saddles in our DFT code, 2 runs (96 atoms): 3,223 to 6,314 s each on 16 vCPUs (AMD EPYC 9755, Intel Xeon 6975P-C).", "r²SCAN+rVV10 single points in our DFT code, with a search for lower electronic states and Bader charges (96 atoms): 683 s on 8 vCPUs (AMD EPYC 9755).", "the phases, bands and saddle relaxed again in r²SCAN, in our DFT code, with steps from PET-MAD (96 atoms): 434 s on 8 vCPUs (AMD EPYC 9755).", "r²SCAN single points in our DFT code, with a search for lower electronic states (96 atoms): 111 s on 8 vCPUs (AMD EPYC 9755).", "the phases, bands and saddle relaxed again in PBEsol, in our DFT code, with steps from PET-MAD (96 atoms): 389 s on 8 vCPUs (AMD EPYC 9755).", "PBEsol single points in our DFT code, with a search for lower electronic states (96 atoms): 82 s on 8 vCPUs (AMD EPYC 9755).", "the phases, bands and saddle relaxed again in LDA, in our DFT code, with steps from PET-MAD (96 atoms): 440 s on 8 vCPUs (AMD EPYC 9755).", "LDA single points in our DFT code, with a search for lower electronic states (96 atoms): 102 s on 8 vCPUs (AMD EPYC 9755).", "HSE06 single points in our DFT code, with a search for lower electronic states (96 atoms): 35 s on one H100.", "r²SCAN+rVV10 single points in our DFT code, with a search for lower electronic states and Berry phases (96 atoms): 260 s on 8 vCPUs (Intel Xeon 6975P-C).", "r²SCAN single points in our DFT code, with a search for lower electronic states and Berry phases (96 atoms): 179 s on 8 vCPUs (AMD EPYC 9755).", "PBEsol single points in our DFT code, with a search for lower electronic states and Berry phases (96 atoms): 110 s on 8 vCPUs (AMD EPYC 9755).", "LDA single points in our DFT code, with a search for lower electronic states and Berry phases (96 atoms): 97 s on 8 vCPUs (AMD EPYC 9755)."]}